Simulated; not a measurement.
{"formula": "ZrAgAl", "space_group": "Pnma", "property": "electric field gradients and quadrupole couplings", "method": {"name": "r²SCAN", "program": "dft", "known_error": "In our tests on 74 crystals, 83 quadrupole couplings of various elements lay typically 10% from the measured ones, and within 25% four times in five, though small ones can be far off."}, "notes": ["The gradients are for atoms at rest. Vzz is the tensor's principal value of largest size. A coupling is the size of eQVzz/h, for the isotope's tabulated quadrupole moment Q (Stone, IAEA, INDC(NDS)-0833, 2021)."], "caution": "Some of these results are doubtful; see the notes after them.", "values": {"sites": {"Zr": {"Vzz_1e21_V_per_m2": -4.22, "asymmetry": 0.04, "isotope": "91Zr", "quadrupole_coupling_size_MHz": 18.0, "highest_NQR_line_MHz": 5.38}, "Ag": {"Vzz_1e21_V_per_m2": -5.47, "asymmetry": 0.21}, "Al": {"Vzz_1e21_V_per_m2": 1.33, "asymmetry": 0.04, "Vzz_axis": "at 53° to its shortest bond (to Ag)", "isotope": "27Al", "quadrupole_coupling_size_MHz": 4.71, "highest_NQR_line_MHz": 1.41}}}, "structure": {"cell": {"a": 6.874, "b": 4.047, "c": 8.008}, "sites": [["Zr", "4c", 0.0268, 0.25, 0.1752], ["Ag", "4c", 0.1447, 0.25, 0.5584], ["Al", "4c", 0.2618, 0.25, 0.8712]], "relaxed_in": "r²SCAN", "starting_structure": "a calculated one from the Alexandria database"}, "ground_state": {"method": "r²SCAN", "program": "dft", "energy_above_hull_meV_per_atom": 61, "magnetic_order": "none"}, "notes_on_the_results": {"notes": ["Among the atoms of Al, Vzz lies along 2 different directions.", "By Löwdin's projections, Al's p orbital along the axis of Vzz holds 0.91 electrons, and the two across it 0.93 each on average. These counts move charge from anions to cations, so they compare only between sites with like neighbours, and to about 0.03 electron. In our tests an imbalance of under 0.2 electron followed the gradient poorly.", "At Zr and Ag, a coarser mesh of k-points may change the gradient by up to a quarter, or by 0.04 × 10²¹ V/m² where it is small.", "The remaining notes are on the crystal's structure and ground state.", "Another structure of this formula, one built by analogy with a form of ZrCuAl, in space group Imma, lies 30 meV per atom below the crystal."]}, "run_times": {"this_property": ["r²SCAN single point with electric field gradients (12 atoms, 840 k-points): 19 s on 16 vCPUs (Intel Xeon).", "r²SCAN single point with electric field gradients (12 atoms, 360 k-points): 44 s on 4 vCPUs (Intel Xeon).", "r²SCAN single point (12 atoms, 360 k-points): 63 s on 4 vCPUs (Intel Xeon).", "Together these used 12 vCPU-minutes."]}}